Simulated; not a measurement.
{"formula": "Ag5As", "space_group": "Amm2", "property": "relaxed structure and formation energy", "method": {"name": "r²SCAN", "program": "dft", "known_error": "On alloys and other crystals with few anions or none in our tests, it missed measured formation enthalpies by 0.05 eV per atom and volumes by 1.5% on average. Its competing phases and elements may have used any of our builds. Put on one zero, their energies agreed within 0.13 meV per atom in nine of ten, but about one magnetic run in fifty ended in another state."}, "notes": ["A learned potential took the relaxation's first steps, and DFT finished it. No distortion of lower symmetry was looked for, except any that an order of spins or orbitals brings, so the crystal may be unstable against one.", "The hull is built from a list of measured and predicted phases of these elements, in the same method. Most of those were relaxed by a learned potential and then loosely by DFT, which in a few left the potential's cell as it was.", "In our tests the cohesive energies of 22 transition metals missed by 0.4 eV per atom on average, and a compound carries its elements' errors in proportion.", "The states at the Fermi level are averaged over about 0.1 eV.", "A label such as Ag1 counts that element's sites, in the structure's order.", "The formation energy is relative to fcc Ag and black As (not its usual form).", "Our list of phases has no other structure of this formula, so none was compared."], "values": {"formation_energy_eV_per_atom": 0.086, "energy_above_hull_meV_per_atom": 86, "cohesive_energy_eV_per_atom": 2.78, "band_gap_eV": 0.0, "states_at_fermi_level_per_eV_per_atom": 0.26, "unenhanced_sommerfeld_coefficient_mJ_per_K2_per_mol_of_atoms": 0.62, "density_g_per_cm3": 9.62, "volume_Å3_per_atom": 17.67, "magnetic_order": "none", "dimensions_of_bonding": 3, "is_polar": true, "nearest_neighbours_Å": {"Ag–Ag": 2.89, "Ag–As": 2.9}, "neighbours": {"Ag1": "12 Ag (2 at 2.89, 4 at 2.91 and 6 at 2.93 Å) [anticuboctahedron]", "Ag2": "8 Ag (4 at 2.91, 2 at 2.93 and 2 at 2.96 Å) and 4 As at 2.94 Å", "Ag3": "2 As at 2.90 Å and 10 Ag (4 at 2.91, 4 at 2.93 and 2 at 2.96 Å)", "Ag4": "10 Ag at 2.89 to 2.93 Å and 2 As at 2.93 Å", "Ag5": "10 Ag (2 at 2.90, 4 at 2.91 and 4 at 2.93 Å) and 2 As at 2.98 Å", "As": "10 Ag at 2.90 to 2.98 Å and 2 As at 2.91 Å"}, "lowest_mixture_of_other_formulas": [{"formula": "Ag", "share_of_atoms": 0.833}, {"formula": "As", "share_of_atoms": 0.167}], "energy_above_that_mixture_meV_per_atom": 86}, "structure": {"cell": {"a": 4.764, "b": 2.914, "c": 15.28}, "sites": [["Ag", "2a", 0, 0, 0], ["Ag", "2a", 0, 0, 0.3337], ["Ag", "2a", 0, 0, 0.6648], ["Ag", "2b", 0.5, 0, 0.1067], ["Ag", "2b", 0.5, 0, 0.4429], ["As", "2b", 0.5, 0, 0.7729]], "relaxed_in": "r²SCAN", "before_relaxation": {"source": "a calculated one from the Alexandria database", "space_group": "Amm2", "cell": {"a": 4.839, "b": 2.952, "c": 15.255}, "sites": [["Ag", "2a", 0, 0, 0], ["Ag", "2a", 0, 0, 0.3321], ["Ag", "2a", 0, 0, 0.6646], ["Ag", "2b", 0.5, 0, 0.1105], ["Ag", "2b", 0.5, 0, 0.4444], ["As", "2b", 0.5, 0, 0.7769]]}}, "notes_on_the_results": {"notes": ["Through its 4 As, Ag2 shares edges with 10 Ag, and corners with 16 Ag (Ag–As–Ag 88 to 148°). Through its 2 As, Ag3 shares edges with 2 Ag, and corners with 14 Ag (Ag–As–Ag 60 to 148°). Through their 2 As, Ag4 and Ag5 each share edges with 3 Ag, and corners with 12 Ag (Ag–As–Ag 59 to 179°).", "No lower state came from starting with parallel or opposed spins."]}, "run_times": {"relaxation_and_ground_state": ["The learned potential PET-MAD, first guess at the structure, which DFT may not use (6 atoms): 11 s on 4 vCPUs (AMD EPYC).", "r²SCAN single point, 10 runs: from 10 s (6 atoms, 135 k-points, spin-polarised) to 39 s (12 atoms, 168 k-points, spin-polarised, light settings) on 4 vCPUs (AMD EPYC), summing to 3.5 min.", "r²SCAN single point, 2 runs (12 atoms, spin-polarised, light settings): 16 s (192 k-points) and 19 s (168 k-points) on 16 vCPUs (AMD EPYC).", "r²SCAN relaxation (6 atoms, 360 k-points, 10 steps): 44 s on 4 vCPUs (AMD EPYC).", "r²SCAN relaxation (6 atoms, 972 k-points, 7 steps): 16 s on 16 vCPUs (AMD EPYC).", "r²SCAN single point with band energies (6 atoms, 450 k-points, bands at 373 k-points): 13 s on 16 vCPUs (AMD EPYC).", "Together these used 35 vCPU-minutes."]}}